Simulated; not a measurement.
{"formula": "Tl2MoO4", "space_group": "P-3m1", "property": "effective masses", "method": {"name": "r²SCAN without spin–orbit coupling or phonons, as the bare bands' conductivity masses, averaged over each edge's carriers at 300 K", "program": "The DFT code and BoltzTraP2 26.3.1", "known_error": "Without spin–orbit coupling, masses in compounds of Tl, Pb, Bi, Po or At can be far off, and in our tests on two lead chalcogenides were about four times the measured ones or more."}, "notes": ["A carrier's mass is the harmonic mean over directions.", "The distance to the next band is the least at one k-point, among the states within 0.1 eV of the edge.", "Spin–orbit coupling on its heavy atoms can change the masses markedly.", "The remaining notes are on the crystal's structure and ground state.", "A real form can lie above another if it is made at high pressure or temperature. DFT can also misrank two forms, as r²SCAN puts rutile above anatase, and hcp Co above bcc.", "In a wide-gap oxide of Ti, V, Nb, Ta, Mo or W, the gap in r²SCAN is typically 0 to 15% below the measured edge of absorption, by our tests.", "With spin–orbit coupling a gap in r²SCAN is usually too narrow, so it needn't be nearer the real one than the gap without."], "values": {"electron_mass_mₑ": 2.1, "electron_masses_by_direction_mₑ": {"in the ab plane": 2.9, "along c": 1.4}, "electron_density_of_states_mass_mₑ": 5.6, "effective_density_of_conduction_states_at_300_K_per_cm3": 3.3e+20, "conduction_bottom_at": "L", "distance_to_the_next_conduction_band_eV": 0.14, "hole_mass_mₑ": 2.1, "hole_masses_by_direction_mₑ": {"in the ab plane": 2.7, "along c": 1.5}, "hole_density_of_states_mass_mₑ": 4.1, "effective_density_of_valence_states_at_300_K_per_cm3": 2.1e+20, "valence_top_at": "Γ", "distance_to_the_next_valence_band_eV": 0.44}, "structure": {"cell": {"a": 6.191, "c": 8.336}, "sites": [["Tl", "1a", 0, 0, 0], ["Tl", "1b", 0, 0, 0.5], ["Tl", "2d", "1/3", "2/3", 0.1821], ["Mo", "2d", "1/3", "2/3", 0.6832], ["O", "2d", "1/3", "2/3", 0.4702], ["O", "6i", 0.1786, 0.8214, 0.7566]], "relaxed_in": "r²SCAN", "starting_structure": "a calculated one from the Materials Project"}, "ground_state": {"method": "r²SCAN", "program": "dft", "energy_above_hull_meV_per_atom": 9, "magnetic_order": "none"}, "notes_on_the_results": {"notes": ["The remaining notes are on the crystal's structure and ground state.", "The crystal lies 9 meV per atom above another structure of this formula, a measured one (COD 2103606) in space group C2."]}, "run_times": {"this_property": ["r²SCAN single point with band energies, 3 runs (14 atoms, 36 k-points): from 7 s (bands at 5 k-points) to 11 s (bands at 31 k-points) on 4 vCPUs (AMD EPYC), summing to 25 s.", "r²SCAN single point with band energies, 4 runs (14 atoms, 36 k-points): from 13 s (bands at 211 k-points) to 15 s (bands at 320 k-points) on 16 vCPUs (AMD EPYC), summing to 56 s.", "BoltzTraP2, band interpolation and Boltzmann transport (14 atoms, 4 bands, 412 irreducible k-points): 17 s on 4 vCPUs (Intel Xeon).", "Together these used 18 vCPU-minutes."]}}